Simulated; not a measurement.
{"formula": "Mn4ZnC2P", "space_group": "P-6m2", "property": "electric field gradients and quadrupole couplings", "method": {"name": "r²SCAN", "program": "dft", "known_error": "In our tests on 74 crystals, none a known magnet or with a U, 83 quadrupole couplings lay typically 10% from the measured ones, but small ones can be far off, and in four salts with nearly degenerate d orbitals Fe's Mössbauer splittings were mostly 1.6 to 3 times too large."}, "notes": ["The gradients are for atoms at rest. Vzz is the tensor's principal value of largest size. A coupling is the size of eQVzz/h, for the isotope's tabulated quadrupole moment Q (Stone, IAEA, INDC(NDS)-0833, 2021). A site's number counts its element's sites in the structure's order.", "The gradients are those of the magnetic state, whose order, uneven filling of the orbitals or slight distortion can give a site a gradient or an asymmetry that the structure's symmetry forbids. Where it makes a site's atoms differ, the largest is given. An NQR line leaves out the hyperfine field of that order, which would split it.", "The remaining notes are on the crystal's structure and ground state.", "r²SCAN can give a metal moments that are too large, or that the real one lacks, and can choose the wrong order."], "caution": "Some of these results are doubtful; see the notes after them.", "values": {"sites": {"Mn1": {"Vzz_1e21_V_per_m2": -0.17, "asymmetry": 0.0, "Vzz_axis": "along c", "isotope": "55Mn", "quadrupole_coupling_size_MHz": 1.32, "highest_NQR_line_MHz": 0.397}, "Mn2": {"Vzz_1e21_V_per_m2": 1.07, "asymmetry": 0.0, "Vzz_axis": "along c", "isotope": "55Mn", "quadrupole_coupling_size_MHz": 8.53, "highest_NQR_line_MHz": 2.56}, "Zn": {"Vzz_1e21_V_per_m2": -6.68, "asymmetry": 0.0, "isotope": "67Zn", "quadrupole_coupling_size_MHz": 19.7, "highest_NQR_line_MHz": 5.91}, "C": {"Vzz_1e21_V_per_m2": 0.74, "asymmetry": 0.0}, "P": {"Vzz_1e21_V_per_m2": -4.27, "asymmetry": 0.0}}}, "structure": {"cell": {"a": 2.972, "c": 11.487}, "sites": [["Mn", "2g", 0, 0, 0.3604], ["Mn", "2h", "1/3", "2/3", 0.181], ["Zn", "1a", 0, 0, 0], ["C", "2i", "2/3", "1/3", 0.2581], ["P", "1d", "1/3", "2/3", 0.5]], "relaxed_in": "r²SCAN", "starting_structure": "a calculated one from the Open Quantum Materials Database"}, "ground_state": {"method": "r²SCAN", "program": "dft", "energy_above_hull_meV_per_atom": 123, "magnetic_order": "ferrimagnetic"}, "notes_on_the_results": {"notes": ["By Löwdin's projections, Mn1's d orbitals hold 5.80 electrons, and dxy + dx²−y² − (dxz + dyz)/2 − dz² is +0.04, with z along the axis of Vzz; Mn2's d orbitals hold 5.82 electrons, and dxy + dx²−y² − (dxz + dyz)/2 − dz² is −0.08, with z along the axis of Vzz. These counts move charge from anions to cations, so they compare only between sites with like neighbours, and to about 0.03 electron. A positive imbalance makes Vzz more positive, but uneven p orbitals, which aren't counted, often outweigh it.", "At Zn, C and P, a coarser mesh of k-points may change the gradient by up to a quarter, or by 0.04 × 10²¹ V/m² where it is small."]}, "run_times": {"this_property": ["r²SCAN single point with electric field gradients, 2 runs (8 atoms, spin-polarised): 61 s (2,646 k-points) and 76 s (5,103 k-points) on 16 vCPUs (Intel Xeon).", "r²SCAN single point (8 atoms, 1,445 k-points, spin-polarised): 2.7 min on 4 vCPUs (Intel Xeon).", "Together these used 47 vCPU-minutes."]}}